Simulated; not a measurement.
{"formula": "La3Ir2", "space_group": "R-3", "property": "optical response and colour of a metal", "method": {"name": "r²SCAN", "program": "dft", "known_error": "In our tests on 21 metals, its reflectance near 633 nm missed the measured one by 4 percentage points in the median, but by 19 to 28 in copper, TiN and AuAl₂, and in an earlier test by 38 in VN."}, "notes": ["The spectrum is that of independent particles, without local fields or spin–orbit coupling. The free electrons' damping isn't calculated, but taken as 0.1 eV. The transitions between bands are smeared by 0.1 eV, and their lifetimes, which would smooth peaks and dips, are left out.", "A reflectance is a flat surface's at normal incidence, and the colour is that of its mirror reflection in daylight. They and ε are means over polarisations. The film is free-standing and has that mean ε, and the sunlight is AM1.5G. The sphere is far smaller than the wavelength, and a value for a range is a mean over photon energy.", "r²SCAN misplaces the f levels of La, so the transitions from or to them are unreliable.", "The lowest plasmon is taken as the first energy at which ε₁ rises through zero with an ε₂ under 2, or under 5 if that zero is sharp. The strongest peak of energy loss can lie far higher. Over 8 eV ε₁ often grazes zero, so the plasmon can be many eV wide, and another zero could have counted. Its energy hasn't been tested against measurement."], "structure": {"cell": {"a": 8.914, "c": 17.447}, "sites": [["La", "3a", 0, 0, 0], ["La", "6c", 0, 0, 0.1977], ["La", "18f", 0.0127, 0.2661, 0.5931], ["Ir", "18f", 0.0168, 0.6162, 0.5717]], "relaxed_in": "r²SCAN", "starting_structure": "a calculated one from the Materials Project"}, "values": {"unscreened_plasma_energy_of_free_electrons_eV": 2.09, "polarisation_of_plasmon_and_onset": "none, as they are those of the mean ε", "lowest_plasmon_eV": 11.54, "interband_onset_eV": null, "reflectance_percent": {"450 nm": 53, "550 nm": 55, "633 nm": 52, "650 nm": 51}, "permittivity_at_633_nm": {"ε1": 5.5, "ε2": 22}, "interband_ε2": {"0.5 eV": 85, "0.75 eV": 54, "1 eV": 35, "1.25 eV": 23, "1.5 eV": 22, "2 eV": 23, "3 eV": 16, "5 eV": 8.4}, "colour_CIELAB": {"L*": 79, "a*": -2, "b*": 1, "C*": 2}, "sunlight_absorbed_by_an_opaque_piece_percent": 43, "daylight_through_a_10_nm_film_percent": 20, "width_of_hyperbolic_range_eV": 0.0, "absorption_of_a_small_sphere_in_water_um2_per_um3": {"400 to 700 nm": 13, "700 to 1350 nm": 5.7}, "mean_interband_ε2_from_800_to_2500_nm": 39}, "ground_state": {"method": "r²SCAN", "program": "dft", "energy_above_hull_meV_per_atom": 10, "magnetic_order": "none"}, "notes_on_the_results": {"notes": ["The free electrons' plasma energy is 2.09 eV (2.1 across c and 2.0 along c). The mean ε₁ first rises through zero at 1.33 eV, but with an ε₂ of 23 that is too damped to count as a plasmon. The lowest zero that is sharp, or has little loss, is the plasmon at 11.54 eV.", "The mean ε₂ of the transitions between bands is already over 1 at 0.3 eV, the lowest energy that is looked at, so no onset is given. A clear window, in which it stays under 1 just above the plasmon, is looked for only where the plasmon lies under 5 eV.", "At 633 nm, depending on the polarisation, it reflects 50% across c and 56% along c, a contrast of 6 points.", "The absorption of a small sphere of it in water has no strong, clear peak between 0.5 and 5 eV, but rises to 62 μm² per μm³ by 5 eV. The sphere's plasmon needs ε₁ near −3.5 and a small ε₂.", "From 2.09 eV to 2.73 eV, ε₁ is negative for one polarisation and positive for another. But to count as hyperbolic it has to be larger in size than ε₂ in both, and no such range is 0.05 eV wide. Within that stretch it comes nearest at 2.24 eV, where ε is 3.0 + 22i across c and −3.3 + 24i along c."]}, "run_times": {"this_property": ["r²SCAN single point with independent-particle optics (15 atoms, 162 k-points, 248 empty bands): 62 min on 16 vCPUs (AMD EPYC)."]}}